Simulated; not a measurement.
{"formula": "Y5Pd4Ag", "space_group": "P4/mmm", "property": "plasma frequency and Fermi velocity", "method": {"name": "r²SCAN", "program": "The DFT code and BoltzTraP2 26.3.1", "known_error": "In our tests on 28 metals, its plasma frequencies missed the measured ones by 13% in the median and were mostly too high, most of all in the magnets Fe and FeSn, at 1.7 and 2.6 times the measured."}, "notes": ["BoltzTraP2 interpolated the bands from 630 irreducible k-points. The sums over the Fermi surface are at 300 K, without spin–orbit coupling. The plasma frequency is Drude's, unscreened. All electrons are taken to have one mean free path λ, which isn't calculated. Correlations that make electrons heavier are left out."], "structure": {"cell": {"a": 3.513, "c": 17.734}, "sites": [["Y", "1a", 0, 0, 0], ["Y", "2g", 0, 0, 0.1965], ["Y", "2g", 0, 0, 0.3924], ["Pd", "2h", 0.5, 0.5, 0.0983], ["Pd", "2h", 0.5, 0.5, 0.2961], ["Ag", "1d", 0.5, 0.5, 0.5]], "relaxed_in": "r²SCAN", "starting_structure": "a calculated one from the Alexandria database"}, "values": {"plasma_frequency_eV": 5.44, "rms_fermi_velocity_1e5_m_per_s": 6.39, "resistivity_times_mean_free_path_1e-16_ohm_m2": 11.1, "lowest_plasma_frequency_eV": 5.38, "highest_plasma_frequency_eV": 5.55, "resistivity_times_mean_free_path_along_best_axis_1e-16_ohm_m2": 11.0, "resistivity_times_mean_free_path_along_worst_axis_1e-16_ohm_m2": 11.4}, "ground_state": {"method": "r²SCAN", "program": "dft", "energy_above_hull_meV_per_atom": 29, "magnetic_order": "none"}, "notes_on_the_results": {"notes": ["The plasma frequency is 5.38 eV in the ab plane and 5.55 along c, with a root mean square of 5.44. On their own k-mesh, these sums have 0.61 states per eV and atom at the Fermi level.", "The resistivity times λ is 11.0 × 10⁻¹⁶ Ω m² in the ab plane and 11.4 along c, with a harmonic mean of 11.1."]}, "run_times": {"this_property": ["r²SCAN single point with band energies (10 atoms, 256 k-points, bands at 56 k-points): 14 s on 4 vCPUs (AMD EPYC).", "r²SCAN single point with band energies, 6 runs (10 atoms, 256 k-points): from 14 s (bands at 112 k-points) to 18 s (bands at 630 k-points) on 16 vCPUs (AMD EPYC), summing to 88 s.", "BoltzTraP2, band interpolation and Boltzmann transport, 4 runs (10 atoms, 9 bands): from 6 s (56 irreducible k-points) to 9 s (630 irreducible k-points) on 4 vCPUs (AMD EPYC), summing to 30 s.", "Together these used 26 vCPU-minutes."]}}